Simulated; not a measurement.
{"fragment": "SiH3CH3", "formula": "SiCH6", "covered_by": "PF3*, 7 in the cell, or 4.4 a nm²", "face": "IrSi(011)", "about": "Part of a network of reactions for the thermal atomic layer deposition of IrSi on itself. The slab was cut from the crystal at rev-vdW-DF2's lattice (a = 5.556, b = 3.295, c = 6.265 Å), and is 7.4 Å thick, with its lowest 50% of atoms held and Si outermost. In rev-vdW-DF2 it had the lowest surface energy, by only 1 to 3%, of 38 endings of 9 low-index faces that aren't polar, each in its smallest cell, at chemical potentials midway between those of the film's equilibria with its two neighbouring solids. In rev-vdW-DF2's tests of this slab with Cl, CO and an adatom, a finer k-mesh than the energies' moved an energy of adsorption by up to 0.03 eV (1.6%), and more held layers by 0.07 eV (4.1%), where the percentages are of those energies' mean size.", "method": "Plane-wave PAW DFT in our DFT code. rev-vdW-DF2 made the structures and vibrations, from starts that learned potentials proposed, and r²SCAN+rVV10, optB88-vdW and RPBE are single points on those structures. optB88-vdW is close kin to rev-vdW-DF2, so their agreement shows little. RPBE has no dispersion, so it binds large fragments too weakly, to the slab and to each other. A star marks what is adsorbed. Energies are electronic, with no zero-point energy unless they say so. PET-MAD ran with D3 dispersion. The slab is Ir48Si48, with its lowest 48 atoms held, in a cell of 1.57 nm² by 27.5 Å, with a dipole correction. Its k-mesh is 2×2 shifted for structures and 2×2 shifted for energies, which are extrapolated from a Gaussian smearing of 0.2 eV. Each energy had a search for lower electronic states. rev-vdW-DF2's also tested for a magnet, and the other methods have spin only where it found one. In a bond or a structure the slab's atoms are marked (s) and the layer's (l), and z is from the slab's highest atom under the layer alone. Atoms count as bonded within 1.22 times the sum of their covalent radii plus 0.1 Å, and hollows of different stacking aren't told apart. Wavenumbers are with the slab held still, so by the reduced mass the stretch of a bond to one of its atoms is too low, by up to about half where that atom is much the lighter. The layer is held still too, so the stretch of a heavy atom's bond to one of its light atoms can be several times too low. The layer's copies are spectators, and whatever the equation names is added to them. Every structure has that same count, which stay whole on the slab but are arranged anew, and its energy is taken against the layer alone, as its own search arranged it, which needn't be the lowest way. What is added can squeeze the spectators into the rest of a small cell, which can cost more than on a wide face at this coverage. Only a metal atom that is added, bare or in a complex, may bond to spectators, and not if one of its ligands is their like. Any other bond to one counts as another species, and so as another step. Whether such a layer would form, or last at a process's temperature, isn't tested here.", "the_layer_alone_in_rev-vdW-DF2": {"copies_by_their_bonds": {"P to 1 Ir": 7}}, "known_errors": ["Against 9 binding energies of H, O and small molecules on Ru, Rh and Ir, derived from measurements, the mean absolute error was 0.33 eV (29% of the mean size) in rev-vdW-DF2, 0.49 (43%) in r²SCAN+rVV10, 0.33 (29%) in optB88-vdW and 0.29 (25%) in RPBE. In rev-vdW-DF2, all of them were too strong. RPBE's error is mostly that of NH₃ and two alkanes, which it binds too weakly or not at all. In rev-vdW-DF2, 7 differences between them of over 0.2 eV (0.61 on average) were 25% off, and 100% had the right sign. So rev-vdW-DF2 missed our pass mark (0.2 eV and 25%, with differences under 50% off and 85% right in sign). Trends between faces are barely tested. No measured case had a halogen, a precursor or a large ligand, or was on Mo or a compound.", "That check is of clean faces. Among spectators only two values were checked, water's binding among O on Ru and CO's barrier to burning among O on Rh (with 0.44 of a layer, against the measured 0.5), and the mean absolute error was 0.18 eV (20% of the mean size) in rev-vdW-DF2, 0.33 (37%) in r²SCAN+rVV10, 0.18 (21%) in optB88-vdW and 0.27 (30%) in RPBE. These are too few for a pass.", "A lower arrangement may exist. A fragment that is no step's reactant has seldom had such a start.", "Of 161 random states and tops on covered faces, a search twice as long from another seed found one lower by over 0.1 eV for 29 (18%), by 1.12 eV at most, and only a higher one for 25. It found one for 1 of the 2 that had none.", "In 14 random cases with no spin in the narrower cells, VASP's r²SCAN+rVV10 gave the saddles' heights over their two ends within 0.008 eV of this program's on average (1.0% of their mean size), and 0.04 eV at worst."], "search": "The learned potential PET-MAD relaxed 56 starts, and then 48 changes to the lowest. The starts brought the free molecule down onto the layer or into a hole in it, or took its poses from the clean face, so a lower form may lie behind a barrier. Some were set aside, as a spectator broke up (9 starts); it broke up (1 start). Another learned potential relaxed the lowest again. DFT relaxed 4 of the proposed structures.", "reaction": "SiH3CH3(g) → SiH3CH3*", "its_energy_eV": {"covered": {"rev-vdW-DF2": -0.27, "r²SCAN+rVV10": -0.3, "optB88-vdW": -0.39, "RPBE": 0.15, "range": "0.54 eV, 195% of their mean size (0.12 eV without RPBE)", "signs": "differ, but only by RPBE's"}, "clean": {"rev-vdW-DF2": -0.39, "r²SCAN+rVV10": -0.49, "optB88-vdW": -0.41, "RPBE": 0.14}}, "rise_from_the_clean_face_eV": {"rev-vdW-DF2": 0.12, "r²SCAN+rVV10": 0.19, "optB88-vdW": 0.02, "RPBE": 0.01, "range": "0.18 eV, of values near zero (0.17 eV without RPBE)", "signs": "too near zero to tell"}, "in_rev-vdW-DF2": {"bonded": "it lies clear of the slab", "bonded_on_the_clean_face": "no bond to the slab", "bonds_to_the_slab_Å": "none, and the nearest contact is 3.62 Å", "own_bonds_Å": {"C1–H2": 1.1, "C1–H3": 1.1, "C1–H4": 1.1, "C1–Si5": 1.88, "Si5–H6": 1.49, "Si5–H7": 1.49, "Si5–H8": 1.49}, "bader_charge_e": 0.02, "bader_charges_e": {"C1": -0.71, "H2": 0.02, "H3": 0.01, "H4": 0.02, "Si5": 2.67, "H6": -0.66, "H7": -0.66, "H8": -0.67}, "work_function_eV": {"the_layer_alone": 5.32, "with_it": 5.42}, "wavenumbers_cm-1": "40 47 53 66 92 123 226 512 515 683 859 862 915 931 935 1241 1411 1412 2154 2156 2158 2947 3020 3033", "to_the_nearest_spectators_Å": ["H4–F(l) 2.64", "H2–F(l) 2.64", "Si5–F(l) 3.48"], "structure_Å": "C1 0.00 0.00 3.98; H2 -0.80 -0.75 3.99; H3 0.39 0.07 2.95; H4 -0.44 0.97 4.25; Si5 1.36 -0.47 5.19; H6 2.42 0.58 5.22; H7 2.00 -1.77 4.80; H8 0.80 -0.61 6.56; F(l) -1.01 2.95 2.60; F(l) -3.10 -1.45 2.90; F(l) 3.43 -0.32 2.39"}, "doubts": ["Some of these results are doubtful; see the notes after them."], "notes_on_the_results": {"doubts": ["On PET-MAD 8 of 40 starts of SiH3CH3* on the clean face broke up, so it may split as it lands. Its state is only the lowest that stayed whole."]}, "run_times": ["a search for a fragment's layers with the learned potential PET-MAD (144 atoms): 4,819 s on 16 vCPUs (AMD EPYC).", "anneals by molecular dynamics, and relaxations with a learned potential, and not DFT (124 atoms): 102 s on one shared H100.", "relaxations with a learned potential, and not DFT, 2 runs (124 to 132 atoms): 1 to 2 s each on one shared H100.", "rev-vdW-DF2 relaxation of a slab in our DFT code, 9 runs (124 to 132 atoms): 164 to 754 s each on 16 vCPUs (AMD EPYC, Intel Xeon).", "rev-vdW-DF2 single point on a slab in our DFT code, with a search for lower electronic states, 4 runs (124 to 132 atoms): 40 to 1,029 s each on 16 vCPUs (AMD EPYC, Intel Xeon).", "a search for a fragment's poses with the learned potential PET-MAD (104 atoms): 305 s on 16 vCPUs (AMD EPYC).", "a search for a fragment's poses among spectators with the learned potential PET-MAD (132 atoms): 925 s on 16 vCPUs (Intel Xeon).", "r²SCAN+rVV10 single point on a slab in our DFT code, with a search for lower electronic states, 2 runs (124 to 132 atoms): 326 to 865 s each on 16 vCPUs (Intel Xeon).", "optB88-vdW single point on a slab in our DFT code, with a search for lower electronic states, 2 runs (124 to 132 atoms): 51 to 76 s each on 16 vCPUs (AMD EPYC, Intel Xeon).", "RPBE single point on a slab in our DFT code, with a search for lower electronic states, 2 runs (124 to 132 atoms): 42 to 89 s each on 16 vCPUs (AMD EPYC, Intel Xeon).", "rev-vdW-DF2 force constants of an adsorbate by finite differences in our DFT code, 2 runs (132 atoms): 913 to 971 s each on 16 vCPUs (Intel Xeon)."]}